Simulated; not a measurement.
{"formula": "Cu3Fe4(PO4)6", "space_group": "P-1", "property": "magnetic ground state among collinear orders", "method": {"name": "r²SCAN+U (U = 3 eV on Cu and 2.5 eV on Fe)", "program": "dft", "known_error": "On oxides and halides with a U in our tests, it told rightly whether a magnet has a net moment or is an antiferromagnet in 158 of 184, missed measured ordered moments by 0.3 μB on average, and gave an order to 10 of 11 that really have none. Its competing phases and elements may have used any of our builds. Put on one zero, their energies agreed within 0.13 meV per atom in nine of ten, but about one magnetic run in fifty ended in another state."}, "notes": ["The moments are spins alone, and a site's is that within a sphere whose radius is about 0.4 of its atom's shortest bond.", "A label such as Cu1 counts that element's sites, in the structure's order.", "In our tests on ten oxides and oxychlorides of divalent Cu, the gap in r²SCAN with a U missed measured ones by 0.4 eV on average, and was from 1.0 too narrow to 0.4 too wide.", "Where Cu is beyond divalent, the gap and the moments can be false: r²SCAN with a U gave both to LaCuO₃, whose films are paramagnetic metals (Wang et al., arXiv:2504.07369, 2025)."], "caution": "Some of these results are doubtful; see the notes after them.", "structure": {"cell": {"a": 6.271, "b": 7.88, "c": 9.345, "alpha": 105.6, "beta": 107.06, "gamma": 100.91}, "sites": [["Cu", "1a", 0, 0, 0], ["Cu", "2i", 0.2608, 0.8006, 0.2682], ["Fe", "2i", 0.0463, 0.7206, 0.5225], ["Fe", "2i", 0.3878, 0.4481, 0.118], ["P", "2i", 0.0935, 0.6002, 0.8341], ["P", "2i", 0.2322, 0.1469, 0.7728], ["P", "2i", 0.4044, 0.2285, 0.3765], ["O", "2i", 0.0215, 0.1966, 0.6725], ["O", "2i", 0.0686, 0.5552, 0.6567], ["O", "2i", 0.1221, 0.5289, 0.1592], ["O", "2i", 0.1146, 0.7967, 0.92], ["O", "2i", 0.2063, 0.9461, 0.7031], ["O", "2i", 0.2298, 0.1947, 0.9456], ["O", "2i", 0.2502, 0.2745, 0.471], ["O", "2i", 0.2911, 0.0359, 0.2468], ["O", "2i", 0.3096, 0.5432, 0.9163], ["O", "2i", 0.3585, 0.753, 0.5009], ["O", "2i", 0.4413, 0.3637, 0.2887], ["O", "2i", 0.4631, 0.2636, 0.7753]], "relaxed_in": "r²SCAN+U (U = 3 eV on Cu and 2.5 eV on Fe)", "starting_structure": "a calculated one from the Open Quantum Materials Database"}, "values": {"magnetic_order": "antiferromagnetic", "kind_of_order_is_decided_in_this_method": true, "net_moment_μB_per_formula_unit": 0.0, "site_moments_μB": {"Cu1": [0.79, -0.79], "Cu2": [0.74, -0.74], "Fe1": [3.96, -3.96], "Fe2": [3.91, -3.91], "O3": [0.03, -0.03], "O4": [0.03, -0.03], "O5": [0.08, -0.08], "O6": [0.05, -0.05], "O7": [0.09, -0.09], "O8": [0.05, -0.05], "O9": [0.03, -0.03], "O10": [0.07, -0.07], "O11": [0.12, -0.12]}, "list_of_orders": [{"order": "spins opposed in none of the Cu2–Fe2 pairs at 3.11 Å, none of the Fe2–Fe2 pairs at 3.14 Å, all of the Fe1–Fe1 pairs at 3.29 Å and all of the Cu1–Cu2 pairs at 3.49 Å", "energy_meV_per_magnetic_atom": -13.7}, {"order": "the ground state's order (spins opposed in all of the Cu2–Fe2 pairs at 3.11 Å, all of the Fe2–Fe2 pairs at 3.14 Å, all of the Fe1–Fe1 pairs at 3.29 Å and none of the Cu1–Cu2 pairs at 3.49 Å)", "energy_meV_per_magnetic_atom": -13.6}, {"order": "spins opposed in all of the Cu2–Fe2 pairs at 3.11 Å, none of the Fe2–Fe2 pairs at 3.14 Å, all of the Fe1–Fe1 pairs at 3.29 Å and all of the Cu1–Cu2 pairs at 3.49 Å", "energy_meV_per_magnetic_atom": -13.3}, {"order": "Cu opposed to Fe (spins opposed in all of the Cu2–Fe2 pairs at 3.11 Å, none of the Fe2–Fe2 pairs at 3.14 Å, none of the Fe1–Fe1 pairs at 3.29 Å and none of the Cu1–Cu2 pairs at 3.49 Å)", "energy_meV_per_magnetic_atom": -4.6}, {"order": "parallel spins", "energy_meV_per_magnetic_atom": 0}]}, "ground_state": {"method": "r²SCAN+U", "program": "dft", "energy_above_hull_meV_per_atom": 0}, "notes_on_the_results": {"notes": ["By their coarse meshes of k-points, the list's energies can be several meV off.", "Spins are opposed in all of the Cu2–Fe2 pairs at 3.12 Å and in all of the Fe2–Fe2 pairs at 3.14 Å.", "This is the lowest state found from 61 collinear starts. The list's distances and energies, per Cu or Fe atom, are from rougher runs with fewer k-points, on the structure relaxed from parallel spins. With the two compared states relaxed and with the full k-points, this state lies 14.0 meV per Cu or Fe atom below parallel spins. The order that is lowest in the list has no final run to set against this one, so the pattern of the opposed spins is in doubt. The list leaves out further states, from −12.7 up.", "The electrons with a U may settle in several states, and this is the lowest that a search found in this cell."]}}